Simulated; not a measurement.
{"molecule": "ReI2", "what": "How rhenium diiodide ionises, takes up an electron and breaks into ions, in the gas", "formula": "I2Re", "about": "Each species is calculated as one molecule in vacuum, in its lowest form found. Molecules are chosen to fill series, and some have never been made.", "series": ["The ions of MI2, in the gas", "The ions of ReX2, in the gas", "The ions of ReIₙ, in the gas", "Ions by the loss of I from MI2, in the gas", "Ions by the loss of X from ReX2, in the gas", "Ions by the loss of I from ReIₙ, in the gas"], "method": {"program": "PySCF 2.15.1, with density fitting. Our own code converges most of its orbitals, by direct minimisation, moves the atoms, and does some of its sums in a faster order.", "structures": "Relaxed in ωB97X-D3(BJ) and def2-TZVP (def2-SVP on C and H past 12 atoms), with core potentials beyond Kr, and with diffuse s and p functions for an anion. Differences of its forces gave the harmonic vibrations. Hirshfeld's charges and spins rest on spherical, spin-restricted Hartree–Fock atoms in their ground configurations, with fractional fillings.", "search": "A neutral's shapes, conformers and spins were searched with the learned potential OrbMol-v2, and then with DFT. Each ion was relaxed in its likely spins, first in def2-SVP, from the neutral's structure, from forms that the potential proposed and, with up to 8 atoms, from stretched and bent ones. It's the lowest form that any start reached, even if its bonds changed. Other isomers weren't searched for, and may lie lower.", "energies": "Differences of single points on those structures, with all electrons and scalar relativity (X2C), in x2c-TZVPPall with diffuse s, p and d functions (on H, x2c-TZVPall with a diffuse s). Each electronic state is the lowest found in ωB97X-D3(BJ), and the other methods start from it. Open shells are unrestricted, and so is a singlet where that was found to lower it. The main method is ωB97M-V, whose VV10 term is added after convergence, and B2GP-PLYP is a double hybrid. Each species has the spin that is lowest in ωB97M-V, unless all three other functionals put another lower. PBE0, and r²SCAN more so, tend to spread a hole or an extra electron too widely, which makes such ions too stable. An anion counts only if it holds its electron, in ωB97M-V and at its own structure, since the energy of one that doesn't depends on the basis.", "CCSD(T)": "On BHandHLYP's determinant of the same state, in x2c-QZVPPall with diffuse s to f functions (on H, x2c-TZVPPall with diffuse s and p). The empty orbitals are cut to the natural ones with fillings over about 10⁻⁴, and MP2 adds the rest. The valence is correlated, with the outer core of groups 1 to 12 and the filled d shell of groups 13 and 14. It isn't extrapolated to a complete basis.", "shared_terms": "Every method's value includes the same spin–orbit shift, from two-component X2C with Boettger's screening, in a split-valence basis, with 30% exact and 70% non-collinear Slater exchange, whose spin part is scaled where a transition metal's spin would otherwise change. In tests that scaling itself lowered a state by up to 0.14 eV (2% of an ionisation energy), and which states had it isn't recorded. The shift can also miss much of a degenerate level's lowering, which matters most in small radicals of heavy metals. Adiabatic values and thresholds are for 0 K, with the same unscaled zero-point energies. Vertical ones have none. An affinity is positive where the anion lies below the neutral.", "neutrals_whose_search_was_refined_in_PBE0-D3(BJ)_in_dft": ["ReI2", "ReI"]}, "checks_against_measurements": ["On 24 measured vertical ionisation energies of transition metals' compounds (d⁰ and d¹⁰ halides and oxides, metallocenes and two carbonyls), ωB97M-V is off by a mean of 0.22 eV (2.3%), which passes the limit of 5% that was set beforehand, as do its trends. It had no case like this one, so this counts as unchecked.", "On 23 measured adiabatic ionisation energies of transition metals' compounds (small oxides, carbonyls, Cp compounds and three monofluorides), ωB97M-V is off by a mean of 0.22 eV (2.9%), which passes the limit of 5% that was set beforehand, as do its trends. It had no case like this one, so this counts as unchecked.", "On 36 measured adiabatic electron affinities of transition metals' compounds (mostly oxides and carbonyls, with only two halides), ωB97M-V is off by a mean of 0.20 eV (9.8%), which passes the limit of 12% that was set beforehand, as do its trends. It had no case like this one, so this counts as unchecked.", "On 14 measured vertical detachment energies (two thirds of them of metal halides' closed-shell anions), ωB97M-V is off by a mean of 0.13 eV (2.7%), but that is too few to judge. It gave no value for 1 more. Its mean signed error is -2.0%, and its largest is 0.22 eV. Its differences between related molecules are 17% off, and 5 of the 5 that are clearly not zero have the right sign. The other methods' mean errors are PBE0-D3(BJ) 11.1% on 14, r²SCAN-D4 15.0% on 14, B2GP-PLYP-D3(BJ) 5.4% on 14, CCSD(T) 1.2% on 14.", "On 16 measured thresholds of dissociative ionisation (of halomethanes, three hydrides and three carbonyls), ωB97M-V is off by a mean of 0.25 eV (2.1%), which passes the limit of 3% that was set beforehand, as do its trends. It had no case like this one, so this counts as unchecked.", "Vertical affinities and the other thresholds have no check of their own."], "check_of_the_search": "120 of these molecules, of up to 25 atoms, were drawn at random and calculated again from other starts, with twice the search. Of 63 main-group ones, 59 kept their ionisation energies and adiabatic affinity within 0.05 eV (about 0.5% of an ionisation energy), and in 1 a value changed by over 0.2 eV or only one search found the ion. Of 57 with a transition metal, 54 kept their ionisation energies and adiabatic affinity within 0.05 eV (about 0.5% of an ionisation energy), and in none a value changed by over 0.2 eV or only one search found the ion.", "check_in_a_second_code": "Psi4 1.11 repeated ωB97M-V's single points for 56 small molecules drawn at random, from its own first guess and with no search for the electronic state. Of 99 adiabatic ionisation energies and affinities, 88 agree within 0.02 eV (about 0.2% of an ionisation energy, or 1% of an affinity), and 9 differ by over 0.1 eV. In 8 of those Psi4's total energies are the higher, as they would be if it stopped in a higher state. The median difference is 0.3 meV. ", "doubts": ["ωB97X-D3(BJ)'s bonds from iodine to heavy atoms are often 1 to 2% shorter than PBE0-D3(BJ)'s, and probably too short and stiff. We estimate that this lowers every method's vertical affinity and detachment energy by about 0.05 eV for each iodine, and by up to 0.3 eV (10 to 17%) in SnI4.", "Some of these results are doubtful; see the notes after them."], "ionisation": {"vertical_ionisation_energy": {"eV": {"ωB97M-V": 8.66, "PBE0-D3(BJ)": 8.37, "r²SCAN-D4": 8.21, "B2GP-PLYP-D3(BJ)": 8.43, "CCSD(T)": 8.41}, "agreement": "They agree on its sign, and span 0.45 eV (5% of ωB97M-V's).", "of_which_eV": {"spin–orbit": -0.27}}, "adiabatic_ionisation_energy": {"eV": {"ωB97M-V": 8.5, "PBE0-D3(BJ)": 8.33, "r²SCAN-D4": 8.19, "B2GP-PLYP-D3(BJ)": 8.22, "CCSD(T)": 8.42}, "agreement": "They agree on its sign, and span 0.31 eV (4% of ωB97M-V's).", "of_which_eV": {"zero-point": 0.01, "spin–orbit": -0.09}}, "the_ion's_relaxation_from_the_neutral's_structure_in_ωB97M-V_eV": -0.34, "the_orbital_that_is_emptied_in_ωB97M-V": {"percent_on": {"I 5p": 69, "Re 5d": 30}, "rms_radius_Å": 2.6, "without_that_electron_it_is_a": "quintet"}}, "attachment": {"vertical_electron_affinity": {"eV": {"ωB97M-V": 2.55, "PBE0-D3(BJ)": 2.15, "r²SCAN-D4": 2.0, "B2GP-PLYP-D3(BJ)": 2.38, "CCSD(T)": 2.33}, "agreement": "They agree on its sign, and span 0.55 eV (22% of ωB97M-V's).", "of_which_eV": {"spin–orbit": -0.01}}, "adiabatic_electron_affinity": {"eV": {"ωB97M-V": 2.58, "PBE0-D3(BJ)": 2.17, "r²SCAN-D4": 2.02, "B2GP-PLYP-D3(BJ)": 2.4, "CCSD(T)": 2.36}, "agreement": "They agree on its sign, and span 0.56 eV (22% of ωB97M-V's).", "of_which_eV": {"zero-point": 0.0, "spin–orbit": -0.01}}, "anion's_vertical_detachment_energy": {"eV": {"ωB97M-V": 2.57, "PBE0-D3(BJ)": 2.16, "r²SCAN-D4": 2.02, "B2GP-PLYP-D3(BJ)": 2.4, "CCSD(T)": 2.34}, "agreement": "They agree on its sign, and span 0.55 eV (21% of ωB97M-V's).", "of_which_eV": {"spin–orbit": 0.0}}, "the_ion's_relaxation_from_the_neutral's_structure_in_ωB97M-V_eV": -0.03, "the_extra_electron's_orbital_in_the_relaxed_anion_in_ωB97M-V": {"percent_on": {"Re 5d": 53, "Re 6s": 45}, "rms_radius_Å": 1.7, "without_that_electron_it_is_a": "sextet"}}, "breaking": {"a_threshold_is": "The least energy that an electron has to bring, for two parts at rest in their lowest forms. An ion can appear later than that, since no barrier or rate of breaking is calculated, and attachment happens only at the molecule's resonances, which aren't calculated either. A negative threshold means that the step gives out energy. To break a bond into neutrals or an ion pair, an electron usually has to excite the molecule first, which can take several eV more than the energy given. Only the breaks that are listed were calculated, and another, such as one within a ligand or the loss of H2 or HX, may need less.", "breaks": [{"parts": [{"species": "ReI", "name": "rhenium monoiodide", "spins": {"ReI": "septet", "ReI⁺": "sextet", "ReI⁻": "sextet"}, "in_ωB97M-V_eV": {"adiabatic ionisation energy": 7.49, "adiabatic electron affinity": 2.12}}, {"species": "I", "name": "iodine atom", "spins": {"I": "doublet", "I⁺": "triplet", "I⁻": "singlet"}, "in_ωB97M-V_eV": {"adiabatic ionisation energy": 10.32, "adiabatic electron affinity": 2.92}}], "thresholds": [{"bond dissociation energy at 0 K": "ReI2 → ReI + I", "eV": {"ωB97M-V": 3.36, "PBE0-D3(BJ)": 3.48, "r²SCAN-D4": 3.47, "B2GP-PLYP-D3(BJ)": 3.56, "CCSD(T)": 3.28}, "agreement": "They agree on its sign, and span 0.28 eV (8% of ωB97M-V's).", "of_which_eV": {"zero-point": -0.02, "spin–orbit": -0.23}}, {"dissociative ionisation": "e⁻ + ReI2 → ReI⁺ + I + 2 e⁻", "eV": {"ωB97M-V": 10.85, "PBE0-D3(BJ)": 10.91, "r²SCAN-D4": 10.92, "B2GP-PLYP-D3(BJ)": 10.92, "CCSD(T)": 10.8}, "agreement": "They agree on its sign, and span 0.12 eV (1% of ωB97M-V's).", "of_which_eV": {"zero-point": -0.01, "spin–orbit": -0.27}, "dissociation_energy_of_ReI2⁺_into_these_in_ωB97M-V_eV": 2.35}, {"dissociative ionisation": "e⁻ + ReI2 → ReI + I⁺ + 2 e⁻", "eV": {"ωB97M-V": 13.68, "PBE0-D3(BJ)": 13.84, "r²SCAN-D4": 13.85, "B2GP-PLYP-D3(BJ)": 13.82, "CCSD(T)": 13.54}, "agreement": "They agree on its sign, and span 0.31 eV (2% of ωB97M-V's).", "of_which_eV": {"zero-point": -0.02, "spin–orbit": -0.44}, "dissociation_energy_of_ReI2⁺_into_these_in_ωB97M-V_eV": 5.18}, {"dissociative attachment": "e⁻ + ReI2 → ReI⁻ + I", "eV": {"ωB97M-V": 1.24, "PBE0-D3(BJ)": 1.73, "r²SCAN-D4": 1.8, "B2GP-PLYP-D3(BJ)": 1.57, "CCSD(T)": 1.31}, "agreement": "They agree on its sign, and span 0.56 eV (45% of ωB97M-V's).", "of_which_eV": {"zero-point": -0.02, "spin–orbit": -0.24}, "dissociation_energy_of_ReI2⁻_into_these_in_ωB97M-V_eV": 3.81}, {"dissociative attachment": "e⁻ + ReI2 → ReI + I⁻", "eV": {"ωB97M-V": 0.43, "PBE0-D3(BJ)": 0.51, "r²SCAN-D4": 0.46, "B2GP-PLYP-D3(BJ)": 0.64, "CCSD(T)": 0.34}, "agreement": "They agree on its sign, and span 0.30 eV (70% of ωB97M-V's).", "of_which_eV": {"zero-point": -0.02, "spin–orbit": 0.07}, "dissociation_energy_of_ReI2⁻_into_these_in_ωB97M-V_eV": 3.01}, {"ion pair": "e⁻ + ReI2 → ReI⁺ + I⁻ + e⁻", "eV": {"ωB97M-V": 7.93, "PBE0-D3(BJ)": 7.94, "r²SCAN-D4": 7.92, "B2GP-PLYP-D3(BJ)": 8.01, "CCSD(T)": 7.86}, "agreement": "They agree on its sign, and span 0.15 eV (2% of ωB97M-V's).", "of_which_eV": {"zero-point": -0.01, "spin–orbit": 0.03}}]}], "notes": ["In ωB97M-V the lowest dissociative ionisation here is e⁻ + ReI2 → ReI⁺ + I + 2 e⁻, at 10.85 eV. It's the lowest in the other methods too.", "In ωB97M-V the lowest dissociative attachment here is e⁻ + ReI2 → ReI + I⁻, at 0.43 eV. It's the lowest in the other methods too."]}, "structures": [{"species": "ReI2", "spin": "sextet", "⟨S²⟩_in_ωB97M-V": 8.76, "in_ωB97X-D3(BJ)": {"parts": [{"part": "Re", "count": 1, "Hirshfeld_charge_e": 0.35, "Hirshfeld_spin": 4.5}, {"part": "I", "count": 2, "distances_Å": {"Re–I": 2.584}, "Hirshfeld_charge_e": -0.17, "Hirshfeld_spin": 0.25}], "angles_degrees": {"I–Re–I": [180]}, "zero_point_energy_eV": 0.03, "harmonic_wavenumbers_cm⁻¹": "28 28 177 250", "atoms_Å": "Re 0.000 0.000 0.000; I 2.417 -0.218 0.887; I -2.417 0.218 -0.887"}}, {"species": "ReI2⁺", "spin": "quintet", "⟨S²⟩_in_ωB97M-V": 6.04, "spins_relaxed": ["singlet", "triplet", "quintet", "septet"], "starts_relaxed": {"by the learned potential": 64, "by DFT": 16}, "in_ωB97X-D3(BJ)": {"parts": [{"part": "Re", "count": 1, "Hirshfeld_charge_e": 0.58, "Hirshfeld_spin": 3.52}, {"part": "I", "count": 2, "distances_Å": {"Re–I": 2.465}, "Hirshfeld_charge_e": 0.21, "Hirshfeld_spin": 0.24}], "angles_degrees": {"I–Re–I": [114]}, "zero_point_energy_eV": 0.035, "harmonic_wavenumbers_cm⁻¹": "48 246 277", "atoms_Å": "Re 0.000 0.000 0.000; I 2.430 -0.179 -0.370; I -1.312 0.087 -2.084"}}, {"species": "ReI2⁻", "spin": "quintet", "⟨S²⟩_in_ωB97M-V": 6.03, "spins_relaxed": ["singlet", "triplet", "quintet", "septet"], "starts_relaxed": {"by the learned potential": 52, "by DFT": 11}, "in_ωB97X-D3(BJ)": {"parts": [{"part": "Re", "count": 1, "Hirshfeld_charge_e": -0.22, "Hirshfeld_spin": 3.67}, {"part": "I", "count": 2, "distances_Å": {"Re–I": 2.61}, "Hirshfeld_charge_e": -0.39, "Hirshfeld_spin": 0.16}], "angles_degrees": {"I–Re–I": [180]}, "zero_point_energy_eV": 0.029, "harmonic_wavenumbers_cm⁻¹": "48 48 159 218", "atoms_Å": "Re 0.000 0.000 0.000; I 2.443 -0.227 0.890; I -2.441 0.228 -0.896"}}], "notes_on_the_results": {"doubts": ["The spin–orbit shift, which is only rough for a transition metal's ions, is 0.44 eV for e⁻ + ReI2 → ReI + I⁺ + 2 e⁻.", "The quintet of ReI lies too close to its septet to be sure of its spin.", "In the reference determinant of B2GP-PLYP-D3(BJ), ReI2⁺ at the neutral's structure is a mixture of spins (⟨S²⟩ is 6.49, against 6.00 for a pure quintet), which makes B2GP-PLYP-D3(BJ) less sure."]}, "run_times": ["ωB97X-D3(BJ) relaxations of a neutral species, with its vibrations, and its single points in four functionals and with spin–orbit coupling, and its ions at that structure, its Hartree–Fock orbitals and its dipole in small fields, in PySCF (3 atoms): 567 s on 8 vCPUs (AMD EPYC).", "CCSD(T) in a quadruple-zeta basis, in PySCF, 9 runs (2 to 3 atoms): 121 to 429 s each on 8 vCPUs (AMD EPYC, Intel Xeon).", "search over the ions' shapes, conformers and spins, with the learned potential OrbMol-v2 (3 atoms): 58 s on 4 vCPUs (AMD EPYC).", "ωB97X-D3(BJ) relaxations of a cation, with its vibrations, and its single points in four functionals and with spin–orbit coupling, in PySCF (3 atoms): 669 s on 8 vCPUs (Intel Xeon).", "ωB97X-D3(BJ) relaxations of an anion, with its vibrations, and its single points in four functionals and with spin–orbit coupling, in PySCF (3 atoms): 748 s on 8 vCPUs (AMD EPYC).", "ωB97X-D3(BJ) relaxations of a neutral species, with its vibrations, and its single points in four functionals and with spin–orbit coupling, and its ions at that structure, its Hartree–Fock orbitals and its dipole in small fields, in PySCF, 2 runs (1 to 2 atoms): 43 to 491 s each on 4 vCPUs (AMD EPYC).", "ωB97X-D3(BJ) relaxations of a cation, with its vibrations, and its single points in four functionals and with spin–orbit coupling, in PySCF, 2 runs (1 to 2 atoms): 61 to 242 s each on 4 vCPUs (AMD EPYC).", "ωB97X-D3(BJ) relaxations of an anion, with its vibrations, and its single points in four functionals and with spin–orbit coupling, in PySCF, 2 runs (1 to 2 atoms): 39 to 348 s each on 4 vCPUs (AMD EPYC).", "CCSD(T) in a quadruple-zeta basis, in PySCF, 3 runs (1 atoms): 11 to 45 s each on 4 vCPUs (AMD EPYC)."]}